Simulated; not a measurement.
{"material": "amorphous Si₇₈Zr₂₂ oxynitride with 63% N", "family": "silicate glasses and oxynitrides", "design": {"base": "Si", "second": "Zr", "second_percent": 22, "third": null, "third_percent": 0, "fourth": null, "fourth_percent": 0, "nitrogen": 63}, "nominal_atomic_percent": {"N": 38.01, "O": 22.32, "Si": 30.94, "Zr": 8.73}, "method": "The learned potential PET-MAD-S 1.6 cooled 6 melts of about 101 atoms (starting temperature 3900 to 4300 K) at 86 to 95 K/ps, with its pressure corrected to DFT's, to 45% of their starting temperature, and then to 300 K in a few ps. r²SCAN+rVV10 then relaxed each glass's atoms and volume at 0 K. Springs kept the hot anions from pairing. So fast a quench leaves more disorder than a real glass has, and the composition may really crystallise or unmix. VASP then calculated the cells in r²SCAN+rVV10 at one k-point, without spin. A cell counts as relaxed if no force is over 0.15 eV/Å. A learned potential proposes how the ions follow a strain or a field, and directions in which it slides are pinned. That can leave one cell's modulus a fifth too high. The moduli are Voigt's averages, an upper bound. Neighbours are counted within 1.32 times the cation's usual distance to its three nearest anions, and their means are over the cations. The mean bond length averages each kind of bond's median. The formation energy is from the elements' crystals and molecules, whose runs had their own cutoff and k-meshes, with no correction. The electrons' responses are plain r²SCAN's. The spectrum is of independent electrons on a finer mesh, with the empty bands raised by HSE06's shift. Tauc's line is fitted where α is 30,000 to 200,000 per cm, and no gap is given where it ends well below the cells' lowest transitions. The index is at 633 nm, from ε∞ in a finite field, with that spectrum's dispersion.", "check_against_measurements": {"summary": "Against measurements on dense films and bulk glasses of oxides and oxynitrides, this method's mean error, and its root-mean-square error in a change, were: density 1% low and 5% (45 cases); Young's modulus 18% low and 21% (29 cases); index 1% high and 3% (34 cases); dielectric constant κ 3% low and 37% (76 cases); Tauc gap 13% low and 23% (31 cases, and 1 with no value). Over amorphous materials of all sorts, they were 1% high and 2% for 50 bond lengths, and 1% high and 13% for 53 coordination numbers. No formation energy or thermal conductivity was compared.", "properties": {"density": {"bar": "met", "least_change_taken_as_resolved": "12%"}, "Young's modulus": {"bar": "missed, with an error in a change of 21% (23% among films), against a bar of 11% and 64% for predicting no change", "least_change_taken_as_resolved": "26%"}, "refractive index": {"bar": "missed, with an error in a change of 4.1% among films, against a bar of 3.5% and 19% for predicting no change", "least_change_taken_as_resolved": "7%"}, "dielectric constant κ": {"bar": "missed, with an error in a change of 37% (45% among films), against a bar of 15% and 90% for predicting no change", "least_change_taken_as_resolved": "45%"}, "Tauc gap": {"bar": "missed, with an error in a change of 23%, against a bar of 9% and 39% for predicting no change", "least_change_taken_as_resolved": "26%"}, "mean bond length": {"bar": "missed, with an error in a change of 2.7% among films, against a bar of 2% and 22% for predicting no change", "least_change_taken_as_resolved": "4%"}, "mean coordination number": {"bar": "missed, with an error in a change of 13% (15% among films), against a bar of 10% and 69% for predicting no change", "least_change_taken_as_resolved": "17%"}}}, "density_g_per_cm3": {"mean": 3.502, "standard_error": 0.043, "cells": 6}, "youngs_modulus_gpa": {"mean": 161.919, "standard_error": 5.089, "cells": 6}, "refractive_index": {"mean": 2.067, "standard_error": 0.015, "cells": 4}, "static_dielectric_constant": {"mean": 11.45, "standard_error": 0.706, "cells": 4}, "tauc_gap_ev": {"mean": 3.508, "standard_error": 0.088, "cells": 4}, "mean_coordination": {"mean": 4.379, "standard_error": 0.042, "cells": 6}, "mean_bond_length_angstrom": {"mean": 1.84, "standard_error": 0.008, "cells": 6}, "formation_energy_ev_per_atom": {"mean": -1.825, "standard_error": 0.011, "cells": 6}, "reuss_lower_bound_on_youngs_modulus_gpa": 150.884, "neighbours": {"N": {"Si": {"number": 2.278, "median_distance_angstrom": 1.727}, "Zr": {"number": 0.874, "median_distance_angstrom": 2.176}}, "O": {"Si": {"number": 1.667, "median_distance_angstrom": 1.646}, "Zr": {"number": 0.748, "median_distance_angstrom": 2.193}}, "Si": {"N": {"number": 2.802, "median_distance_angstrom": 1.727}, "O": {"number": 1.203, "median_distance_angstrom": 1.646}}, "Zr": {"N": {"number": 3.792, "median_distance_angstrom": 2.176}, "O": {"number": 1.906, "median_distance_angstrom": 2.193}}}, "spectrum": {"note": "Near and below the gap it includes the defect states that so fast a quench leaves.", "photon_energy_ev": [2.5, 3.0, 3.5, 4.0, 4.5, 5.0, 5.5, 6.0, 6.5], "epsilon_2": [0.0, 0.004, 0.065, 0.224, 0.715, 1.365, 1.896, 2.347, 2.684]}, "notes_on_the_results": {"remarks": ["HSE06's highest filled and lowest empty levels at Γ, which may be a defect's, lie 2.64, 3.51, 3.50, 3.38 eV apart in the cells. It puts the six levels on each side of the gap 0.95 eV further apart, on average, than r²SCAN does.", "Tauc's line is fitted to the cells' mean r²SCAN spectrum of independent electrons, raised by that much, where α is 30,000 to 200,000 cm⁻¹. α first reaches 10,000 cm⁻¹ at 3.85 eV and 100,000 cm⁻¹ at 4.75 eV.", "The cells' own indices are 2.060, 2.074, 2.030, 2.103, and those cells' mean density is 3.547 g/cm³."]}, "run_times": ["melt and quench on the learned potential PET-MAD-S 1.6 (with VASP's single points, to correct its pressure), 6 runs (98 to 103 atoms): 5,703 to 8,272 s each on 4 vCPUs (AMD EPYC).", "r²SCAN+rVV10 relaxation in VASP, 6 runs (98 to 103 atoms): 228 to 589 s each on 16 vCPUs (AMD EPYC, Intel Xeon).", "r²SCAN response to a field in VASP, 4 runs (101 to 103 atoms): 1,649 to 2,301 s each on 16 vCPUs (AMD EPYC).", "r²SCAN+rVV10 force constants in VASP, 4 runs (101 to 103 atoms): 510 to 748 s each on 16 vCPUs (AMD EPYC).", "r²SCAN+rVV10 elastic constants in VASP, 6 runs (98 to 103 atoms): 624 to 1,195 s each on 16 vCPUs (AMD EPYC).", "HSE06 levels in VASP, 4 runs (101 to 103 atoms): 125 to 191 s each on 16 vCPUs (AMD EPYC).", "r²SCAN optical spectrum in VASP, 4 runs (101 to 103 atoms): 521 to 867 s each on 16 vCPUs (AMD EPYC)."]}